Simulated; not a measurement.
{"formula": "Zr3Tc2Au", "space_group": "P4/mmm", "property": "relaxed structure and formation energy", "method": {"name": "r²SCAN", "program": "our DFT code", "known_error": "On alloys and other crystals with few anions or none in our tests, it missed measured formation enthalpies by 0.05 eV per atom and volumes by 1.5% on average. Its competing phases and elements may have used any of our builds. Put on one zero, their energies agreed within 0.13 meV per atom in nine of ten, but about one magnetic run in fifty ended in another state."}, "notes": ["A learned potential took the relaxation's first steps, and DFT finished it. No distortion of lower symmetry was looked for, except any that an order of spins or orbitals brings, so the crystal may be unstable against one.", "The values with spin–orbit coupling rest on a further run, with no atom moved. All the others leave it out. In our tests on six compounds, our DFT code and VASP differed by 0.01 eV per atom on average in the coupling's effect on the formation energy.", "The hull is built from a list of measured and predicted phases of these elements, in the same method. Most of those were relaxed by a learned potential and then loosely by DFT, which in a few left the potential's cell as it was.", "In our tests the cohesive energies of 22 transition metals missed by 0.4 eV per atom on average, and a compound carries its elements' errors in proportion.", "The density takes Tc's mass number as 98.", "The states at the Fermi level are averaged over about 0.1 eV.", "A label such as Zr1 counts that element's sites, in the structure's order.", "The formation energy is relative to ω-Zr (lower in r²SCAN than its usual form), hcp Tc and fcc Au.", "Our list of phases has no other structure of this formula, so none was compared.", "Technetium has no stable isotope, so this crystal is radioactive."], "values": {"formation_energy_eV_per_atom": -0.525, "energy_above_hull_meV_per_atom": 0, "cohesive_energy_eV_per_atom": 6.03, "band_gap_eV": 0.0, "states_at_fermi_level_per_eV_per_atom": 0.66, "unenhanced_sommerfeld_coefficient_mJ_per_K2_per_mol_of_atoms": 1.55, "density_g_per_cm3": 10.0, "volume_Å3_per_atom": 18.45, "magnetic_order": "none", "formation_energy_with_spin_orbit_eV_per_atom": -0.535, "band_gap_with_spin_orbit_eV": 0.0, "states_at_fermi_level_with_spin_orbit_per_eV_per_atom": 0.64, "dimensions_of_bonding": 3, "is_polar": false, "nearest_neighbours_Å": {"Zr–Tc": 2.79, "Zr–Au": 2.98}, "neighbours": {"Zr1": "8 Tc at 2.89 Å and 6 Zr (2 at 3.17 and 4 at 3.33 Å)", "Zr2": "4 Tc at 2.79 Å, 4 Au at 2.98 Å and 6 Zr (1 at 3.17, 4 at 3.33 and 1 at 3.64 Å)", "Tc": "8 Zr (4 at 2.79 and 4 at 2.89 Å), 1 Au at 3.32 Å and 5 Tc (4 at 3.33 and 1 at 3.34 Å)", "Au": "8 Zr at 2.98 Å, 2 Tc at 3.32 Å and 4 Au at 3.33 Å"}, "lowest_mixture_of_other_formulas": [{"formula": "Zr2TcAu", "space_group": "P4/mmm", "share_of_atoms": 0.5, "formation_energy_eV_per_atom": -0.548, "structure_is_from": "Alexandria"}, {"formula": "Zr6Tc5Au", "space_group": "Immm", "share_of_atoms": 0.5, "formation_energy_eV_per_atom": -0.48, "structure_is_from": "Alexandria"}], "energy_above_that_mixture_meV_per_atom": -11}, "structure": {"cell": {"a": 3.329, "c": 9.988}, "sites": [["Zr", "1a", 0, 0, 0], ["Zr", "2g", 0, 0, 0.3176], ["Tc", "2h", 0.5, 0.5, 0.1673], ["Au", "1d", 0.5, 0.5, 0.5]], "relaxed_in": "r²SCAN", "before_relaxation": {"source": "a calculated one from the Open Quantum Materials Database", "space_group": "P4/mmm", "cell": {"a": 3.336, "c": 10.034}, "sites": [["Zr", "1a", 0, 0, 0], ["Zr", "2g", 0, 0, 0.3174], ["Tc", "2h", 0.5, 0.5, 0.1666], ["Au", "1d", 0.5, 0.5, 0.5]]}}, "notes_on_the_results": {"notes": ["The relaxed crystal is itself among the listed phases, one from OQMD.", "No lower state came from starting with parallel or opposed spins."]}, "run_times": {"relaxation_and_ground_state": ["The learned potential PET-MAD, first guess at the structure, which DFT may not use (6 atoms): 10 s on 4 vCPUs (Intel Xeon).", "Our DFT code, r²SCAN single point, 11 runs: from 14 s (6 atoms, 288 k-points, light settings) to 67 s (12 atoms, 144 k-points, spin-polarised, light settings) on 4 vCPUs (Intel Xeon), summing to 5.5 min.", "Our DFT code, r²SCAN relaxation (6 atoms, 324 k-points, 6 steps): 21 s on 4 vCPUs (Intel Xeon).", "Our DFT code, r²SCAN single point with band energies (6 atoms, 392 k-points, bands at 205 k-points): 22 s on 4 vCPUs (Intel Xeon).", "Our DFT code, r²SCAN single point with density of states (6 atoms, 144 k-points, 1,152-point k-mesh for the density of states): 15 s on 4 vCPUs (Intel Xeon).", "Our DFT code, r²SCAN+SOC single point with density of states (6 atoms, 144 k-points, 1,152-point k-mesh for the density of states): 16 s on 16 vCPUs (Intel Xeon).", "Together these used 31 vCPU-minutes."]}}